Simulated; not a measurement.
{"formula": "Y2AuGa", "space_group": "P4/mmm", "property": "Mössbauer parameters", "of": {"nucleus": "197Au"}, "method": {"name": "r²SCAN", "program": "dft", "known_error": "Those of linear gold(I) were 11 to 38% too small, and those of square-planar gold(III) up to 1.9 mm/s off, most of all where the measured one is near zero."}, "notes": ["Spin–orbit coupling is left out, which can move the gradients at and beside Au. In our tests it moved some heavy elements' by next to nothing, and Bi's in Bi₂Se₃ by over half.", "The line was fitted to shifts from −1.47 to +2.45 mm/s, so one outside that range may be further off."], "values": {"sites": {"Au": {"isomer_shift_mm_per_s": null, "quadrupole_splitting_mm_per_s": 0.21, "Vzz_1e21_V_per_m2": 1.96, "asymmetry": 0, "Vzz_axis": "along c"}}}, "structure": {"cell": {"a": 3.545, "c": 7.324}, "sites": [["Y", "2g", 0, 0, 0.2485], ["Au", "1c", 0.5, 0.5, 0], ["Ga", "1d", 0.5, 0.5, 0.5]], "relaxed_in": "r²SCAN", "starting_structure": "a calculated one from the Alexandria database"}, "ground_state": {"method": "r²SCAN", "program": "dft", "energy_above_hull_meV_per_atom": 76, "magnetic_order": "none"}, "notes_on_the_results": {"notes": ["The parameters are for atoms at rest. Velocities are for the γ ray of 77.3 keV. The splitting has the sign of eQVzz, for the ground level's tabulated quadrupole moment Q of +547 mb (Stone, IAEA, INDC(NDS)-0833, 2021).", "At Au the isomer shift comes out as +6.00 mm/s.", "By Löwdin's projections in the DFT code, Au's d orbitals hold 9.59 electrons, and dxy + dx²−y² − (dxz + dyz)/2 − dz² is −0.01, with z along the axis of Vzz. These counts move charge from anions to cations, so they compare only between sites with like neighbours, and to about 0.03 electron. A positive imbalance makes Vzz more positive, but uneven p orbitals, which aren't counted, often outweigh it.", "The isomer shift is against a source in Pt, from the density at the nucleus by a straight line that is fitted to the measured shifts of 12 sites. It misses those by nearly a fifth of their range, so the shift isn't given as a value."]}, "run_times": {"this_property": ["r²SCAN single point with electric field gradients (4 atoms, 10,648 k-points): 1.8 min on 4 vCPUs (Intel Xeon).", "r²SCAN single point with electric field gradients on a coarser k-mesh as a check (4 atoms, 4,096 k-points): 46 s on 4 vCPUs (Intel Xeon).", "r²SCAN single point (4 atoms, 2,366 k-points): 20 s on 4 vCPUs (Intel Xeon).", "Together these used 12 vCPU-minutes."]}}